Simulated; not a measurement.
{"formula": "CdSb", "space_group": "Pbca", "property": "the elastic constants, and the bulk, shear and Young's moduli", "method": {"name": "small strains, starting from the crystal as relaxed in OFR2", "program": "VASP 6.6.1", "run_in": "OFR2", "as_run": ["VASP strained the relaxed crystal, in OFR2."], "in_general": "The cell is strained slightly along each independent direction, its atoms are relaxed, and the elastic constants are read from the stresses, in the ground state's own method and magnetic order. The moduli are Hill's means for a dense polycrystal at 0 K. They say how a perfect crystal gives at first, and nothing of when it yields or breaks. Our DFT code, VASP or ABINIT gives the forces and stresses, and our own scripts fit the constants to them. Outside our DFT code they also relax the atoms, and they correct VASP's stress for its cutoff."}, "notes": ["VASP strained the relaxed crystal, in OFR2."], "values": {"bulk_modulus_in_GPa": 47, "shear_modulus_in_GPa": 21, "Young's_modulus_in_GPa": 55}, "structure": {"cell": {"a": 6.469, "b": 8.228, "c": 8.564}, "sites": [["Cd", "8c", 0.0464, 0.1192, 0.1335], ["Sb", "8c", 0.1392, 0.5749, 0.8966]], "relaxed_in": "OFR2", "starting_structure": "a measured one from the Crystallography Open Database"}, "notes_on_the_results": {"notes": ["Elastic constants in GPa (atoms relaxed under strains of about 1%, x along a and y in the plane of a and b): C₁₁ = 71.1, C₁₂ = 34.8, C₁₃ = 30.7, C₂₂ = 81.7, C₂₃ = 33.2, C₃₃ = 75.7, C₄₄ = 14.3, C₅₅ = 27.6, C₆₆ = 23.3.", "A polycrystal, by Hill's mean: bulk modulus 47.2 GPa, shear modulus 21.2 GPa, Young's modulus 55.2 GPa, Poisson's ratio 0.30."]}, "run_times": {"this_calculation": ["The learned potential PET-OMat, finite-difference Hessian to precondition DFT's relaxation, 7 runs (16 atoms): 10 to 16 s each on 4 vCPUs, summing to 99 s.", "VASP, OFR2 relaxation in a fixed cell for the elastic constants, 7 runs (16 atoms, 441 k-points): from 28 min to 2.4 h (both of those: 4 steps) on 32 vCPUs, summing to 9.5 h.", "VASP, OFR2 single point for the elastic constants (16 atoms, 441 k-points): 21 min on 32 vCPUs (AMD EPYC).", "Together these used 316 vCPU-hours."]}}